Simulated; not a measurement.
{"formula": "Y4PSe2S", "space_group": "P2/m", "property": "electron–phonon coupling and superconductivity", "method": {"name": "Harmonic phonons and their coupling to the electrons by linear response in r²SCAN, without spin–orbit coupling, and then the isotropic Eliashberg equations, with an assumed μ* of 0.13, the conventional value (arXiv:cond-mat/9604124), which we take at the phonons' root mean square energy", "program": "dft", "known_error": "In our tests on 39 superconductors it gave 0.3 to 5.5 times the measured transition temperature, and typically 1.3 times, on 20 its λ was typically 1.5 times the value inferred from experiment, and a few metals that hardly superconduct, or don't, got transitions of up to 12 K."}, "notes": ["The mesh of phonons stands for a supercell 11 Å wide. The electrons' smearing of 0.4 eV, with which the phonons were calculated, can hide a weak charge-density wave. For the sums over the Fermi surface, the phonons and their coupling were interpolated onto a much denser mesh.", "A transition temperature of zero means that none was found down to 0.1 K."], "caution": "Some of these results are doubtful; see the notes after them.", "structure": {"cell": {"a": 6.918, "b": 3.997, "c": 7.049, "beta": 109.13}, "sites": [["Y", "2m", 0.2534, 0, 0.7735], ["Y", "2n", 0.2382, 0.5, 0.2263], ["P", "1a", 0, 0, 0], ["Se", "1f", 0, 0.5, 0.5], ["Se", "1g", 0.5, 0, 0.5], ["S", "1e", 0.5, 0.5, 0]], "relaxed_in": "r²SCAN", "starting_structure": "a calculated one from the Alexandria database"}, "values": {"electron_phonon_coupling_lambda": 0.34, "lambda_by_the_element_that_moves": {"Y": 0.21, "P": 0.02, "Se": 0.07, "S": 0.03}, "three_lowest_branches_share_of_lambda_percent": 14, "most_strongly_coupled_share_of_the_zone_that_gives_half_of_lambda_percent": 45, "superconducting_temperature_K": 0.0, "superconducting_temperature_at_other_mu_star_K": {"0.10": 0.23, "0.16": 0}, "superconducting_temperature_anisotropic_K": 0.0, "sommerfeld_coefficient_with_phonon_enhancement_mJ_per_K2_per_mol_of_formula_units": 8.6, "states_of_both_spins_at_fermi_level_per_eV_per_atom": 0.34, "plasma_energy_eV": 4.0, "root_mean_square_fermi_speed_1e6_m_per_s": 0.64, "coupling_weighted_logarithmic_mean_phonon_energy_meV": 17, "coupling_weighted_root_mean_square_phonon_energy_meV": 20, "lambda_times_mean_square_phonon_energy_meV2": 130, "phonon_energy_below_which_half_of_lambda_lies_meV": 16, "highest_phonon_energy_meV": 42}, "ground_state": {"method": "r²SCAN", "program": "dft", "energy_above_hull_meV_per_atom": 0, "magnetic_order": "none"}, "notes_on_the_results": {"notes": ["With an eighth of the points on the mesh for the Fermi surface, λ comes out 1% lower. The full mesh's density of states is within 3% of the converged one. The phonons' own mesh wasn't refined. The phonons were calculated directly at none of the wavevectors that would double the primitive cell, so an instability there could be missed."]}, "run_times": {"this_property": ["r²SCAN single point (8 atoms, 54 k-points): 9 s on 4 vCPUs (Intel Xeon).", "r²SCAN single point (8 atoms, 480 k-points): 4 s on 16 vCPUs (AMD EPYC).", "r²SCAN relaxation (8 atoms, 224 k-points, 4 steps): 17 s on 16 vCPUs (Intel Xeon).", "r²SCAN DFPT electron–phonon coupling with its ground state, Boltzmann resistivity and Eliashberg equations (8 atoms, 243 k-points, 9-point q-mesh, 4,608-point fine k- and q-mesh): 25 min on 60 vCPUs (Intel Xeon).", "Together these used 25 vCPU-hours."]}}